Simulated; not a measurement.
{"material": "amorphous SiO₂/largely crystalline HfO₂ with an oxide layer of 75% Ge and 25% In", "family": "dipole layers between amorphous silica and largely crystalline hafnia", "design": {"dopant": "In", "codopant": "Ge", "share": 75}, "added_cations_1e14_per_cm2": {"Ge": 5.44, "In": 1.81}, "method": "Learned potentials made this structure. NEP89 quenched the two films, and PET-MAD relaxed them, and then, with every mass set to 25 u, melted the middle of the stack at 5000 K, held it at 3200 K for 4.5 ps, cooled it to 1400 K in 9 ps and then to 100 K, and relaxed it. r²SCAN at 500 eV (PAW, Γ point, dipole correction) then relaxed it for up to 12 steps, towards 0.12 eV/Å. Atoms tagged 0 stayed where the potentials put them, and those tagged 2 moved as one body. The undoped stacks' and crystalline oxides' values were calculated beforehand in the DFT code, with the same PAW files. A threshold shift is the vacuum step of a blank, which is the same stack with a layer of HfO₂, less this stack's.", "check_against_measurements": "This method missed its check: for six elements, differences between mean shifts were 0.32 V off, where 0.25 was allowed and predicting no change gives 0.44. That supports a large change's direction, and not its size. The other quantities are unchecked. No measured shift was compared for Ge. No measured shift was compared for In.", "limits": "There is no silicon channel, gate metal or fixed charge, and the layer was put at the interface by hand. The potentials have no explicit long-range electrostatics. PET-MAD's energies favour large dipoles more than r²SCAN's do, so it probably exaggerates differences between layers. The slab's free faces can set its gap. The melt's height is fixed by an assumed volume for each oxide, which the added thickness mostly repeats.", "note": "This is one small glass. Its step scatters from glass to glass by 0.6 to 1.2 V, depending on the layer, so only the mean of many is a prediction. A state's shares are as the DFT code divides it among the atoms, and another division would give other shares.", "zero_of_the_shifts": "The blank only adds HfO₂ to HfO₂, which should shift nothing, yet its vacuum step lies 0.26 ± 0.05 V from that of the stack with no layer, for an unknown cause. So the zero of these shifts is unsure by about that much, and those from the blank were mostly more negative than the measured ones. This layer's mean shift is negative from the blank and positive from the stack with no layer, so the calculation doesn't show which way it moves a threshold.", "threshold_shift_of_all_cells_V": {"mean": -0.107, "standard_error": 0.071, "cells": 124, "mean_from_the_stack_with_no_layer": 0.168}, "r2SCAN": {"vacuum_step_hafnia_less_silica_eV": -2.225, "slab_gap_eV": 3.912, "highest_filled_state_shares": {"Si": 0.03, "O": 0.95, "Hf": 0.0, "Ge": 0.0, "In": 0.01}, "lowest_empty_state_shares": {"Si": 0.0, "O": 0.42, "Hf": 0.53, "Ge": 0.02, "In": 0.03}, "threshold_shift_V": 0.598, "largest_force_left_eV_per_angstrom": 1.026, "dopants": {"Ge": {"effective_coordination_number": 4.76, "oxygen_bond_angstrom": 1.814, "share_of_its_oxygens_on_Si": 0.13, "share_of_its_oxygens_on_Hf": 0.74}, "In": {"effective_coordination_number": 4.37, "oxygen_bond_angstrom": 2.103, "share_of_its_oxygens_on_Si": 0.6, "share_of_its_oxygens_on_Hf": 0.3}}, "Si_O_Si_bridges": 44, "oxygens_on_one_Si": 8, "O_O_bonds": 0}, "structure_from_the_learned_potentials": {"cell_angstrom": [10.5, 10.5, 29.0], "elements": "Si Si O O Si O O Si O Si Si Si O O O O Si Si O O O O Si O O O O O Si O Si O O O O O Si O Si O Si O O O O O O O O O Si O Si Si Si Si O Si O O O O O Si Si O O O O O O Si O O O O O O Hf O O O O O Hf O O Hf O Hf O O Hf O O O Hf Hf O Hf Hf O O Hf O O O O Hf Hf O Hf Hf Hf O O O O Hf O O O O O O O Hf O Hf Hf O O Hf O O O O Hf Hf Hf O Hf O O Ge O O O O Ge Ge O Ge O In O Ge O O O O O O In O Ge O", "tags": "10011110111001011101001010100101101010011100011111101000111000010011101011221221211222222111112112122221121222212121111222111111212221212121112211111111111111111111111", "positions_angstrom": [[6.14, 5.69, 12.021], [10.06, 7.42, 6.42], [2.42, 7.739, 7.558], [3.788, 8.036, 9.853], [7.885, 2.052, 11.868], [0.783, 3.581, 9.597], [4.269, 4.476, 10.009], [6.4, 3.985, 6.966], [5.055, 10.28, 10.367], [4.471, 9.866, 13.606], [6.225, 1.472, 14.537], [7.18, 6.887, 6.113], [9.618, 8.591, 7.472], [3.715, 0.535, 12.661], [2.889, 2.609, 8.482], [0.858, 9.148, 10.009], [0.185, 4.834, 10.478], [7.753, 4.526, 9.787], [6.654, 5.325, 6.024], [0.098, 4.433, 12.059], [2.307, 5.9, 5.762], [6.117, 7.909, 5.383], [4.351, 3.7, 11.419], [0.992, 3.598, 6.956], [4.692, 2.18, 10.94], [8.722, 7.001, 5.554], [10.435, 7.901, 12.309], [6.251, 1.048, 8.53], [8.091, 9.01, 7.836], [5.618, 4.186, 12.303], [3.432, 8.661, 8.408], [2.386, 0.745, 10.578], [2.37, 7.882, 11.867], [0.709, 1.144, 8.404], [6.931, 5.694, 10.597], [4.889, 4.062, 7.536], [10.261, 3.217, 13.117], [2.571, 5.163, 8.237], [4.986, 8.916, 6.008], [0.864, 6.343, 10.35], [1.547, 0.027, 9.37], [9.476, 2.111, 12.184], [0.806, 8.001, 5.516], [0.138, 6.085, 7.181], [6.625, 2.439, 6.385], [6.842, 1.256, 16.061], [7.407, 0.724, 11.073], [6.994, 6.198, 13.328], [7.607, 3.206, 10.729], [9.251, 5.075, 9.798], [3.924, 7.774, 11.453], [2.778, 10.134, 8.401], [0.963, 7.818, 11.048], [1.266, 2.675, 8.291], [3.678, 4.028, 8.602], [6.469, 0.862, 6.905], [0.996, 2.536, 13.914], [3.948, 0.774, 11.031], [5.891, 10.418, 14.075], [7.447, 4.266, 8.165], [7.717, 10.283, 6.849], [4.834, 8.659, 7.614], [3.55, 8.438, 5.321], [6.583, 0.128, 9.834], [1.484, 5.181, 7.011], [7.299, 7.582, 7.599], [9.324, 3.677, 14.395], [7.574, 9.433, 9.317], [7.218, 2.019, 13.348], [5.354, 0.035, 5.98], [4.696, 8.742, 12.491], [2.321, 7.546, 5.943], [2.917, 2.398, 18.087], [0.595, 2.726, 19.094], [3.543, 4.449, 23.628], [5.988, 7.943, 23.675], [7.498, 9.556, 18.027], [6.308, 6.191, 21.863], [7.425, 0.943, 22.143], [2.525, 4.367, 19.975], [3.587, 6.188, 21.667], [0.69, 9.452, 14.553], [10.116, 7.963, 19.801], [8.842, 9.691, 21.666], [7.425, 4.442, 22.149], [8.796, 7.943, 23.624], [3.542, 0.944, 23.618], [2.176, 7.94, 22.145], [5.983, 0.938, 23.668], [4.164, 2.749, 19.611], [7.718, 1.051, 19.758], [2.419, 0.962, 20.062], [8.902, 9.591, 19.478], [1.041, 3.924, 16.92], [8.79, 0.945, 23.62], [4.516, 6.781, 17.627], [1.03, 7.865, 18.307], [10.09, 6.191, 23.252], [7.576, 7.993, 20.025], [2.176, 4.442, 22.149], [4.841, 9.689, 23.247], [6.307, 2.693, 21.861], [1.062, 9.692, 21.865], [6.752, 4.282, 17.911], [2.007, 9.969, 18.166], [5.987, 4.438, 23.679], [10.198, 0.613, 19.532], [8.835, 2.696, 21.667], [4.839, 6.19, 23.255], [2.173, 0.943, 22.148], [3.586, 2.699, 21.669], [8.825, 6.273, 19.55], [7.428, 7.941, 22.149], [6.316, 0.731, 17.949], [1.057, 6.19, 21.858], [7.192, 6.212, 18.351], [9.804, 6.505, 17.647], [5.025, 4.639, 19.382], [9.112, 2.658, 19.597], [8.794, 4.449, 23.625], [3.589, 9.689, 21.663], [1.056, 2.692, 21.858], [4.971, 0.86, 19.727], [4.91, 7.988, 19.829], [0.514, 1.107, 16.928], [7.769, 4.291, 19.945], [1.892, 10.081, 15.93], [4.934, 2.396, 14.567], [10.089, 9.69, 23.254], [3.76, 6.236, 19.461], [0.738, 7.939, 23.675], [0.732, 0.943, 23.676], [4.838, 2.691, 23.254], [4.945, 9.706, 17.813], [0.737, 4.439, 23.675], [10.246, 4.826, 19.64], [3.546, 7.942, 23.617], [3.721, 9.749, 19.523], [10.087, 2.692, 23.252], [3.227, 6.497, 15.843], [5.628, 2.641, 18.099], [6.15, 7.969, 18.239], [6.312, 9.69, 21.855], [8.836, 6.193, 21.666], [0.566, 7.79, 13.958], [2.007, 5.996, 18.198], [2.988, 3.737, 12.222], [1.892, 6.725, 14.367], [3.433, 4.471, 15.922], [1.179, 4.424, 18.724], [6.532, 6.295, 15.03], [6.693, 4.868, 16.023], [1.205, 1.077, 18.661], [7.347, 7.586, 16.116], [9.924, 2.723, 16.05], [3.481, 9.606, 14.83], [9.128, 7.648, 16.43], [9.668, 7.19, 14.865], [2.384, 7.974, 19.907], [2.109, 8.091, 16.604], [4.903, 6.894, 14.934], [4.732, 6.438, 11.739], [2.681, 1.572, 15.64], [3.066, 2.374, 13.695], [8.504, 3.109, 17.698], [2.615, 3.082, 16.5], [9.942, 8.982, 17.337]]}, "structure_after_r2SCAN": {"cell_angstrom": [10.5, 10.5, 29.0], "elements": "Si Si O O Si O O Si O Si Si Si O O O O Si Si O O O O Si O O O O O Si O Si O O O O O Si O Si O Si O O O O O O O O O Si O Si Si Si Si O Si O O O O O Si Si O O O O O O Si O O O O O O Hf O O O O O Hf O O Hf O Hf O O Hf O O O Hf Hf O Hf Hf O O Hf O O O O Hf Hf O Hf Hf Hf O O O O Hf O O O O O O O Hf O Hf Hf O O Hf O O O O Hf Hf Hf O Hf O O Ge O O O O Ge Ge O Ge O In O Ge O O O O O O In O Ge O", "tags": "10011110111001011101001010100101101010011100011111101000111000010011101011221221211222222111112112122221121222212121111222111111212221212121112211111111111111111111111", "positions_angstrom": [[5.899, 5.76, 11.898], [10.06, 7.42, 6.42], [2.42, 7.739, 7.558], [3.693, 8.103, 9.877], [7.879, 2.093, 11.79], [0.711, 3.612, 9.556], [4.267, 4.478, 9.994], [6.4, 3.985, 6.966], [5.075, 10.294, 10.418], [4.27, 9.901, 13.583], [6.106, 1.504, 14.416], [7.18, 6.887, 6.113], [9.618, 8.591, 7.472], [3.656, 0.648, 12.674], [2.889, 2.609, 8.482], [0.793, 9.183, 9.888], [0.124, 4.907, 10.379], [7.693, 4.6, 9.764], [6.654, 5.325, 6.024], [-0.007, 4.552, 11.959], [2.307, 5.9, 5.762], [6.117, 7.909, 5.383], [4.28, 3.674, 11.376], [0.992, 3.598, 6.956], [4.689, 2.181, 10.908], [8.722, 7.001, 5.554], [10.075, 7.984, 11.941], [6.251, 1.048, 8.53], [8.091, 9.01, 7.836], [5.48, 4.242, 12.298], [3.432, 8.661, 8.408], [2.372, 0.714, 10.573], [2.152, 7.956, 11.854], [0.709, 1.144, 8.404], [6.774, 5.724, 10.537], [4.889, 4.062, 7.536], [10.013, 3.469, 13.074], [2.571, 5.163, 8.237], [4.986, 8.916, 6.008], [0.858, 6.377, 10.225], [1.542, 0.035, 9.336], [9.449, 2.171, 12.211], [0.806, 8.001, 5.516], [0.138, 6.085, 7.181], [6.625, 2.439, 6.385], [6.87, 1.534, 15.876], [7.484, 0.765, 10.975], [6.564, 6.442, 13.218], [7.588, 3.29, 10.725], [9.169, 5.2, 9.768], [3.714, 7.813, 11.466], [2.778, 10.134, 8.401], [0.821, 7.861, 10.906], [1.266, 2.675, 8.291], [3.678, 4.028, 8.602], [6.469, 0.862, 6.905], [0.765, 3.042, 14.044], [3.929, 0.784, 11.038], [5.668, 10.438, 14.177], [7.447, 4.266, 8.165], [7.717, 10.283, 6.849], [4.834, 8.659, 7.614], [3.55, 8.438, 5.321], [6.581, 0.118, 9.821], [1.484, 5.181, 7.011], [7.299, 7.582, 7.599], [8.806, 3.924, 14.074], [7.56, 9.416, 9.313], [7.063, 1.982, 13.195], [5.354, 0.035, 5.98], [4.538, 8.769, 12.482], [2.321, 7.546, 5.943], [1.769, 2.662, 17.642], [-0.38, 3.024, 18.749], [2.541, 4.755, 23.204], [4.986, 8.249, 23.252], [6.524, 9.822, 17.646], [5.306, 6.498, 21.439], [6.423, 1.25, 21.719], [1.511, 4.658, 19.554], [2.585, 6.494, 21.243], [0.324, 9.68, 14.101], [9.162, 8.261, 19.384], [7.84, 9.997, 21.242], [6.424, 4.749, 21.725], [7.794, 8.25, 23.2], [2.54, 1.25, 23.194], [1.175, 8.247, 21.721], [4.981, 1.245, 23.244], [3.066, 2.999, 19.121], [6.729, 1.333, 19.375], [1.442, 1.235, 19.647], [7.978, 9.874, 19.044], [-0.141, 4.272, 16.512], [7.788, 1.252, 23.196], [3.64, 6.918, 17.256], [0.086, 8.172, 17.832], [9.088, 6.497, 22.828], [6.595, 8.301, 19.615], [1.175, 4.749, 21.726], [3.84, 9.995, 22.823], [5.305, 3.0, 21.437], [0.06, 9.998, 21.441], [5.669, 4.592, 17.639], [1.07, 10.282, 17.693], [4.985, 4.744, 23.255], [9.219, 0.92, 18.872], [7.834, 3.003, 21.243], [3.837, 6.496, 22.831], [1.171, 1.249, 21.724], [2.584, 3.005, 21.245], [7.877, 6.588, 19.129], [6.426, 8.247, 21.725], [5.39, 1.048, 17.752], [0.056, 6.497, 21.434], [6.232, 6.511, 17.984], [8.848, 6.865, 17.198], [3.995, 4.863, 19.025], [8.177, 2.993, 19.228], [7.792, 4.755, 23.201], [2.588, 9.995, 21.239], [0.054, 2.998, 21.434], [4.003, 1.156, 19.352], [3.905, 8.263, 19.41], [-0.173, 1.694, 16.33], [6.763, 4.625, 19.594], [1.524, 10.191, 15.523], [4.838, 2.432, 14.571], [9.087, 9.997, 22.83], [2.75, 6.502, 19.059], [-0.264, 8.245, 23.251], [-0.269, 1.249, 23.253], [3.837, 2.998, 22.83], [3.997, 10.029, 17.452], [-0.265, 4.745, 23.251], [9.263, 5.121, 19.213], [2.544, 8.248, 23.193], [2.727, 10.022, 19.111], [9.086, 2.998, 22.828], [2.341, 6.426, 15.565], [4.599, 2.872, 17.625], [5.187, 8.248, 17.882], [5.311, 9.996, 21.431], [7.834, 6.5, 21.243], [-0.132, 8.03, 13.668], [1.038, 6.272, 17.78], [2.865, 3.667, 12.099], [0.936, 6.76, 14.198], [2.412, 4.428, 15.669], [0.18, 4.693, 18.24], [5.713, 6.47, 14.748], [5.925, 5.06, 15.732], [0.32, 1.45, 18.149], [6.399, 7.858, 15.759], [8.551, 2.922, 15.767], [3.204, 9.55, 14.706], [8.178, 8.04, 16.006], [8.78, 7.818, 14.414], [1.393, 8.28, 19.472], [1.383, 8.25, 16.296], [4.011, 6.738, 14.553], [4.449, 6.424, 11.65], [2.248, 1.583, 15.412], [2.986, 2.616, 13.789], [7.455, 3.527, 17.456], [1.174, 3.088, 15.881], [8.991, 9.342, 16.938]]}, "run_times": ["melt and quench of 2 cells with the learned potential PET-MAD, 64 runs (167 atoms): 2,345 to 8,513 s each on 4 vCPUs (AMD EPYC, Intel Xeon).", "r²SCAN relaxation, 126 runs (167 atoms): 116 to 744 s each on 16 vCPUs (AMD EPYC, Intel Xeon).", "HSE06 single point, 4 runs (167 atoms): 436 to 985 s each on 16 vCPUs (AMD EPYC, Intel Xeon).", "r²SCAN relaxation (167 atoms): 988 s on 16 vCPUs (Intel Xeon)."]}